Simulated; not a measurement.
{"formula": "CaNi2Si", "space_group": "P6_3/mmc", "property": "surface energy and work function", "of": {"face": "(1 0 -1 0)", "termination": "half a plane of Si, with CaNi2 at 1.14 Å beneath it as cut"}, "method": {"name": "r²SCAN on a slab", "program": "dft", "known_error": "In our r²SCAN tests, work functions were 0.2 eV too low on average and up to 0.7 (37 faces of 16 crystals), and five elements' mean surface energies within 21% of measurement; compounds' are untested."}, "notes": ["The slab has no spin, so any moment that Ni would take up at the face is left out.", "The surface stress is rough: in our test on one face of a metal, it went from 0.8 to 1.9 N/m with the mesh and the thickness.", "The cut leaves half of one plane on each side, and a face that ends in a whole plane can have very different values.", "The cut breaks 15.4 Ca–Si (3.36 Å), 15.4 Ni–Si (2.32 Å), 10.2 Ca–Ni (3.09 Å) and 5.1 Ni–Ni (2.41 Å) bonds per nm², for the two new faces together.", "The slab is bare and stoichiometric. A learned potential (PET-OMat) chose its cut and starting positions, from which r²SCAN relaxed it. A reconstruction may have been missed, and no other thickness was tried."], "values": {"surface_energy_J_per_m2": 1.78, "work_function_eV": 4.04, "tensile_surface_stress_averaged_over_directions_N_per_m": -0.1, "outer_atoms_move_out_from_slab_middle_A": {"Si": -0.26}}, "structure": {"cell": {"a": 3.958, "c": 9.859}, "sites": [["Ca", "2c", "1/3", "2/3", 0.25], ["Ni", "4f", "1/3", "2/3", 0.5385], ["Si", "2a", 0, 0, 0]], "relaxed_in": "r²SCAN", "starting_structure": "a measured one from the Crystallography Open Database", "slab": {"atoms": 24, "thickness_A": 10.3, "surface_cell": {"a": 3.96, "b": 9.86, "gamma": 90.0}}}, "ground_state": {"method": "r²SCAN", "program": "dft", "energy_above_hull_meV_per_atom": 0, "magnetic_order": "none"}, "notes_on_the_results": {"notes": ["Another cut of this face gives 1.78 J/m², as the mean of its two sides.", "Another cut of this face gives 1.77 J/m², as the mean of its two sides."]}, "run_times": {"this_property": ["The learned potential PET-OMat, first guess at the structure, which DFT may not use (8 atoms): 10 s on 4 vCPUs (AMD EPYC).", "The learned potential PET-OMat, screening and relaxations of candidate slabs, 3 runs (at most 112 atoms): from 38 s (1 face) to 3.4 min (14 faces) on 16 vCPUs, summing to 4.8 min.", "r²SCAN relaxation in a fixed cell, 7 runs (cell with vacuum): from 19 s (16 atoms, 100 k-points, 4 steps) to 2.6 min (32 atoms, 40 k-points, 4 steps) on 16 vCPUs (AMD EPYC), summing to 10 min.", "r²SCAN single point, 10 runs: from 18 s (16 atoms, 196 k-points, cell with vacuum) to 2.4 min (32 atoms, 84 k-points, cell with vacuum) on 16 vCPUs (AMD EPYC), summing to 12 min.", "r²SCAN single point, 3 runs (8 atoms): from 18 s (1,372 k-points) to 2.1 min (1,764 k-points) on 4 vCPUs (AMD EPYC), summing to 3.7 min.", "Together these used 7.4 vCPU-hours.", "These runs were for 7 cuts of its faces together."]}}